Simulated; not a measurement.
{"material": "amorphous Si₆₇N₃₃ at 2.723 g/cm³", "nominal_atomic_percent": {"N": 33.0, "Si": 67.0}, "how_its_cells_were_made": "Learned potentials (NEPs) cooled 6 melts of about 100 atoms (starting temperature 3100 to 3300 K) at 5.4 to 86 K/ps, at the stated density. Of several coolings of each, the amorphous one of lowest energy was annealed by the learned potential PET-MAD. The amorphous ones were 6 from NEP89. VASP, in r²SCAN+rVV10 without spin, then relaxed each glass's atoms at 0 K. Springs hindered gas molecules from forming while it was hot. The density is an input. So fast a quench leaves far more dangling bonds than a real film has, and the composition may really crystallise or unmix.", "cells": 6, "density": {"method": "It's an input.", "g_per_cm3": 2.72}, "pressure": {"method": "The static pressure at that density, in r²SCAN+rVV10 by our DFT code.", "known_error": "It was within 1.5 GPa of VASP's in 19 films. It depends on the quench, and isn't a prediction of a deposited film's stress.", "gpa": 1.3}, "thermal_conductivity": {"method": "Calculated by the harmonic theory of Allen and Feldman, in r²SCAN+rVV10 without spin, by our plane-wave PAW DFT code. That relaxed each cell's atoms again at its volume, to 0.003 eV/Å, and found its force constants by perturbation theory, at 500 eV and the k-point (¼, ¼, ¼). They were interpolated to 4×4×4 wavevectors. The long-ranged forces of the Born charges are left out in every cell, where the filled and empty levels at that k-point, which may be a defect's, lie within 0.5 eV, and the levels there are smeared by 0.05 eV. A mode's diffusivity sums its couplings to the others by the heat flux, and we gave that sum's delta function a Gaussian's standard deviation of 1.3 to 1.4 meV, which is four spacings of the lower half of the modes. The modes have Bose–Einstein statistics, and the structure is frozen at every temperature. Anharmonicity, the long free paths of sound waves, any electrons' heat and a film's interfaces are left out.", "known_error": "It failed its check, and can read far too low. For 17 films of silicon nitride, silicon and carbon at room temperature, it gave a median 0.7 of the measured value, and 0.4 to 1.0 for eight in ten. It told them apart no better than one constant does. Hydrogenated silicon came out at a third of the measured value, and a bulk diamond-like carbon at under a tenth. Three carbon films read 0.8 to 1.5 at room temperature, and 0.4 to 0.9 at 100 K.", "numerical_tests": "In tests on ten networks' cells, more k-points moved the value at 300 K by 1% or less, and the Born charges' forces by up to 3%. Twice the atoms raised silicon's by 11%. VASP's force constants, with our own sum, agreed within about 1% in one cell.", "cautions": ["Some of these results are doubtful; see the notes after them."], "at_300_k_w_per_m_k": 0.914, "its_standard_error_over_the_cells": 0.02, "by_cell_at_300_k_w_per_m_k": {"1": 0.931, "2": 0.947, "3": 0.942, "4": 0.921, "5": 0.894, "6": 0.847}, "thermal_diffusivity_at_300_k_mm2_per_s": 0.472, "by_temperature_w_per_m_k": {"100 K": 0.444, "150 K": 0.644, "200 K": 0.774, "250 K": 0.858, "300 K": 0.914, "400 K": 0.981, "500 K": 1.02, "600 K": 1.04}, "notes_on_the_results": {"cautions": ["In cell 4, some interpolated modes away from Γ are imaginary, and are left out.", "In every cell, halving or doubling the Gaussian changes the value at 100 K by 11 to 19%."]}}, "minimum_thermal_conductivity": {"method": "Cahill and Pohl's formula, for comparison, with the speeds of sound from Voigt's averages of VASP's r²SCAN+rVV10 elastic constants. For those a learned potential proposed how the ions follow a strain.", "known_error": "For 17 films, the value at 300 K was a median 0.75 of the measured one, and 0.55 to 1.5 for eight in ten. It told them apart no better than one constant does.", "longitudinal_and_transverse_speeds_km_per_s": [8.65, 4.92], "at_300_k_w_per_m_k": 1.3, "at_high_temperature_w_per_m_k": 1.7}, "thermodynamics": {"method": "Our harmonic sums over the same r²SCAN+rVV10 modes of our DFT code, at constant volume.", "known_error": "They weren't checked against measurements. They leave out anharmonicity, expansion, the glass transition and the configurational entropy.", "heat_capacity_j_per_g_k": {"100 K": 0.23, "150 K": 0.391, "200 K": 0.524, "250 K": 0.629, "300 K": 0.711, "400 K": 0.824, "500 K": 0.894, "600 K": 0.938}, "vibrational_entropy_at_300_k_j_per_k_and_mole_of_atoms": 14.7, "zero_point_energy_mev_per_atom": 86.9}, "vibrations": {"method": "Our sums over the same harmonic r²SCAN+rVV10 modes and Allen–Feldman diffusivities of our DFT code, with the cells pooled. A participation ratio is 1 where all atoms share a mode's energy equally.", "known_error": "They weren't checked against measurements. In four cells of various glasses, VASP's wavenumbers agreed within about 5 cm⁻¹ (root mean square). So small a cell describes the lowest band poorly, and overstates a localised mode's participation ratio.", "columns": ["per cent of the modes", "their mean diffusivity in mm²/s", "per cent of the conductivity at 300 K", "their mean participation ratio at Γ"], "by_wavenumber_per_cm": {"0 to 100": [2.4, 1.703, 12.7, 0.2], "100 to 200": [14.7, 0.66, 29.3, 0.41], "200 to 300": [14.2, 0.619, 24.8, 0.49], "300 to 400": [16.4, 0.453, 18.8, 0.47], "400 to 500": [16.0, 0.267, 9.4, 0.38], "500 to 600": [9.2, 0.164, 2.8, 0.25], "600 to 700": [5.3, 0.132, 1.1, 0.2], "700 to 800": [4.0, 0.037, 0.2, 0.07], "800 to 900": [8.1, 0.064, 0.5, 0.12], "900 to 1000": [6.9, 0.075, 0.4, 0.13], "1000 to 1100": [2.5, 0.05, 0.1, 0.07], "1100 to 1200": [0.3, 0.0, 0.0, 0.02]}}, "run_times": ["r²SCAN+rVV10 relaxation, perturbation theory and Allen–Feldman sums in our DFT code, 6 runs (97 to 103 atoms): 472 to 648 s each on 16 vCPUs (AMD EPYC)."]}